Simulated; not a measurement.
{"formula": "Ni5Pt4", "space_group": "I4/mmm", "property": "magnetic ground state among collinear orders", "method": {"name": "r²SCAN", "program": "dft", "known_error": "On metals of V to Ni other than oxides and halides in our tests, it told rightly whether a magnet has a net moment or is an antiferromagnet in 82 of 96, made strong magnets' net moments 14% too large on average, and gave moments to 13 of 22 that have no magnetic order. Its competing phases and elements may have used one too. Put on one zero, their energies agreed within 0.13 meV per atom in nine of ten, but about one magnetic run in fifty ended in another state."}, "notes": ["The moments are spins alone, and a site's is that within a sphere whose radius is about 0.4 of its atom's shortest bond.", "A label such as Ni1 counts that element's sites, in the structure's order.", "The values with spin–orbit coupling rest on a further run, with no atom moved and the spins started along c. All the others leave it out.", "Moments that are too large can reverse the polarisation's sign, as they do in iron.", "In our tests r²SCAN made most magnetic metals' net moments too large, a few by over half. A weak moment can be several times too large, and even a large one may not be real."], "caution": "Some of these results are doubtful; see the notes after them.", "values": {"magnetic_order": "ferromagnetic", "kind_of_order_is_decided_in_this_method": true, "net_moment_μB_per_formula_unit": 5.86, "magnetisation_T": 0.59, "site_moments_μB": {"Ni1": 1.01, "Ni2": 0.96, "Pt": 0.34}, "spin_polarisation_at_fermi_level_percent": -75, "with_spin_orbit": {"sizes_of_spin_moments_μB": {"Ni": 0.97, "Pt": 0.34}, "net_spin_moment_μB_per_formula_unit": 5.85}, "without_it_on_the_same_k_points": {"sizes_of_spin_moments_μB": {"Ni": 1.01, "Pt": 0.36}, "net_spin_moment_μB_per_formula_unit": 6.12}, "list_of_orders": [{"order": "parallel spins", "energy_meV_per_magnetic_atom": -3.1}, {"order": "spins opposed in none of the Ni2–Ni2 pairs at 2.54 Å, 1/4 at 2.71 Å and 1/4 of the Ni1–Ni2 pairs at 3.76 Å", "energy_meV_per_magnetic_atom": 17.1}, {"order": "spins opposed in none of the Ni2–Ni2 pairs at 2.54 Å, all at 2.71 Å and all of the Ni1–Ni2 pairs at 3.76 Å", "energy_meV_per_magnetic_atom": 45}, {"order": "spins opposed in all of the Ni2–Ni2 pairs at 2.54 Å, all at 2.71 Å and half of the Ni1–Ni2 pairs at 3.76 Å (0.4 to 0.9 μB on Ni)", "energy_meV_per_magnetic_atom": 87}]}, "structure": {"cell": {"a": 7.851, "c": 3.755}, "sites": [["Ni", "2a", 0, 0, 0], ["Ni", "8h", 0.3383, 0.3383, 0], ["Pt", "8i", 0.3196, 0, 0]], "relaxed_in": "r²SCAN", "starting_structure": "a calculated one from the Alexandria database"}, "ground_state": {"method": "r²SCAN", "program": "dft", "energy_above_hull_meV_per_atom": 24}, "notes_on_the_results": {"notes": ["By their coarse meshes of k-points, the list's energies can be several meV off.", "The polarisation is averaged over about 0.1 eV, and is negative since it favours the minority spin.", "This is the lowest state found from 13 collinear starts. The list's distances and energies, per Ni, are from rougher runs with fewer k-points, on the structure relaxed from parallel spins. With the two compared states relaxed and with the full k-points, the best other state lies 14.1 meV per Ni higher. The best other state turns over less often than the simplest orders do, as with two layers up and two down. Against parallel spins, one of the simplest lies at +42 meV per Ni with the full k-points, and any that had only a rougher run may lie lower. The list leaves out further states, from +74 up."]}}